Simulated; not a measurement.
{"formula": "Sr(NO3)2", "space_group": "Pa-3", "property": "point defect", "of": {"defect": "interstitial O"}, "method": {"name": "DD-RSH-CAM supercell at one k-point, with the atoms held where r²SCAN left them after a search in PBEsol, and corrected for its size", "program": "VASP 6.6.1, with our DFT code for the band gap and the permittivities, and pydefect 0.10.1 for the correction"}, "notes": ["Each charge's spin was chosen at a k-point that splits degenerate levels, and in PBEsol unless another came close there, so a higher one may be the true one. Only its likeliest places were calculated, so a lower one may have been missed. Only the nearest neighbours are listed, so longer bonds may be left out.", "The remaining notes are on the crystal's structure and ground state.", "The gap in r²SCAN is typically 20 to 30% too narrow, by our tests."], "caution": "Some of these results are doubtful; see the notes after them.", "values": {"host_band_gap_eV": 9.26, "stable_charges": [1, 0, -1, -2], "transition_levels": [{"charges": "+1/0", "above_valence_band_eV": 3.4, "below_conduction_band_eV": 5.86}, {"charges": "0/-1", "above_valence_band_eV": 5.46, "below_conduction_band_eV": 3.8}, {"charges": "-1/-2", "above_valence_band_eV": 6.7, "below_conduction_band_eV": 2.56}]}, "structure": {"cell": {"a": 7.767}, "sites": [["Sr", "4a", 0, 0, 0], ["N", "8c", 0.3412, 0.3412, 0.3412], ["O", "24d", 0.0273, 0.7296, 0.7806]], "relaxed_in": "r²SCAN", "starting_structure": "a measured one from the Crystallography Open Database"}, "ground_state": {"method": "r²SCAN", "program": "our DFT code", "energy_above_hull_meV_per_atom": 0, "magnetic_order": "none"}, "notes_on_the_results": {"notes": ["Charges from +2 to −2 were calculated, in a supercell of 72 atoms whose images lie 11.0 Å apart. There, at one mean-value k-point, away from Γ, VASP relaxed 16 defect structures with PBEsol, and then, with r²SCAN, the best at each charge that the defect held. A relaxation stops, often at its first step in the second functional, once it is predicted to gain under 4 meV more in the first or 8 meV in the second, and that gain is counted. One that runs out of steps may have up to 50 meV left. The size correction (after Kumagai and Oba) uses a static permittivity of 5.6.", "VASP then ran DD-RSH-CAM on five of the defect's structures and on the perfect cell, with the atoms held. Those are the states that were stable in r²SCAN or might become so, and the hybrid hasn't tested any other charge. The valence-band top is the perfect cell's highest level, moved by r²SCAN's step from its k-point to the true top, and the gap of 9.3 eV is DD-RSH-CAM's by our DFT code. DD-RSH-CAM's share of exact exchange falls from 100% at short range to 40% at long range, which is the inverse of the crystal's electronic permittivity, and is half way between at 0.3 Å.", "As the Fermi level rises through the gap, the defect's charge goes from +1 to 0, then −1, then −2. (+1/0) lies 3.40 eV above the valence-band top and 5.86 eV below the conduction-band bottom. (0/−1) lies 5.46 eV above the valence-band top and 3.80 eV below the conduction-band bottom. (−1/−2) lies 6.70 eV above the valence-band top and 2.56 eV below the conduction-band bottom.", "Counting from the valence-band top, the study from r²SCAN's energies, in HSE06's gap of 5.9 eV, has (+1/0) at 1.74 eV; (0/−1) at 3.71 eV; (−1/−2) at 4.32 eV. That puts (+1/0) 4.14 eV, (0/−1) 2.17 eV and (−1/−2) 1.56 eV below HSE06's conduction-band bottom.", "At a charge of −2, it has 1 N at 1.30 Å. At a charge of −1, with one unpaired electron and 71% of the atoms' spin on one O, it has 1 N at 1.38 Å. At a charge of 0, it has 1 O at 1.35 Å. At a charge of +1, with one unpaired electron and 81% of the atoms' spin on two O, it has 1 O at 1.26 Å.", "At a charge of +1, DD-RSH-CAM leaves a force of 2.6 eV/Å, net of any in the perfect cell, on an atom, so that state might gain up to some tenths of an eV by relaxing.", "In the study in r²SCAN, the last electron at a charge of −2 is bound hardly more deeply, if at all, than one that traps itself in the perfect crystal, which gains 1.58 eV with its self-interaction avoided. So it may belong or pass to the host, and that charge may not be stable. In our tests on nine oxides of Zn, Cd or main-group metals, DD-RSH-CAM's gap was always wider than the measured one, by 0.7 eV on average. So this gap may be too wide, and levels may lie nearer one edge or both than is given."], "on_the_method": {"known_error": "This sort of defect wasn't checked systematically, but donors' levels deeper than 0.1 eV were 0.4 eV from measured ones on average, and anion vacancies' 0.2 eV."}}, "run_times": {"this_property": ["Our DFT code, r²SCAN DFPT permittivity and Born charges with their ground state (36 atoms, 3×3×3 k-mesh, further k-points of its own for the field's response): 16 s on 16 vCPUs (AMD EPYC).", "Our DFT code, RPA@r²SCAN dielectric matrix at one q-point with its ground state (36 atoms, 1 k-point, 1,955 empty bands, 150 eV screening cutoff): 55 s on 16 vCPUs (AMD EPYC).", "Our DFT code, DD-RSH-CAM single point (36 atoms, 3×3×3 k-mesh): 94 s on 16 vCPUs (AMD EPYC).", "Our DFT code, DD-RSH-CAM's screened stand-in single point with band energies (36 atoms, 3×3×3 k-mesh, bands at 1 k-point): 61 s on 16 vCPUs (AMD EPYC 9R45).", "Our DFT code, r²SCAN single point (36 atoms, 3×3×3 k-mesh): 7 s on 4 vCPUs (Intel Xeon 6975P-C).", "Our DFT code, HSE06 single point (36 atoms, 3×3×3 k-mesh): 44 s on 16 vCPUs (AMD EPYC).", "Our DFT code, HSE06 single point with band energies (36 atoms, 3×3×3 k-mesh, bands at 1 k-point): 76 s on 16 vCPUs (AMD EPYC).", "Our DFT code, r²SCAN single point with band energies (36 atoms, 54 k-points, bands at 4 k-points): 16 s on 4 vCPUs (AMD EPYC).", "Our DFT code, r²SCAN DFPT Γ-point phonons, permittivity and Born charges with their ground state (36 atoms, 3×3×3 k-mesh, further k-points of its own for the field's response): 47 s on 16 vCPUs (AMD EPYC).", "pydefect, finite-size charge corrections, 19 runs: 1 to 4 s each on 4 vCPUs, summing to 43 s.", "Its runs, timed or not, include those on the perfect crystal, and the semilocal search for the defect's structures."]}}